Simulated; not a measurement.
{"formula": "BaCuSb2Te4", "space_group": "Cmcm", "property": "relaxed structure and formation energy", "method": {"name": "r²SCAN+rVV10", "program": "dft"}, "notes": ["The values with spin–orbit coupling rest on a further run, with no atom moved. All the others leave it out.", "The hull is built from a list of measured and predicted phases of these elements, in the same method. Most of those were relaxed by a learned potential and then loosely by DFT, which in a few left the potential's cell as it was.", "In our tests the cohesive energies of 22 transition metals missed by 0.4 eV per atom on average, and a compound carries its elements' errors in proportion.", "The states at the Fermi level are averaged over about 0.1 eV.", "A label such as Te1 counts that element's sites, in the structure's order.", "The formation energy is relative to bcc Ba, fcc Cu, rhombohedral Sb and trigonal Te.", "Our list of phases has no other structure of this formula, so none was compared."], "structure": {"cell": {"a": 4.675, "b": 14.115, "c": 15.261}, "sites": [["Ba", "4c", 0, 0.1147, 0.25], ["Cu", "4c", 0, 0.8521, 0.25], ["Sb", "8f", 0, 0.3693, 0.0525], ["Te", "4a", 0, 0, 0], ["Te", "4c", 0, 0.4321, 0.25], ["Te", "8f", 0, 0.2665, 0.6142]], "relaxed_in": "r²SCAN+rVV10", "before_relaxation": {"source": "a calculated one from the Alexandria database", "space_group": "Cmcm", "cell": {"a": 4.732, "b": 14.258, "c": 15.452}, "sites": [["Ba", "4c", 0, 0.1173, 0.25], ["Cu", "4c", 0, 0.8539, 0.25], ["Sb", "8f", 0, 0.3704, 0.0524], ["Te", "4a", 0, 0, 0], ["Te", "4c", 0, 0.433, 0.25], ["Te", "8f", 0, 0.2643, 0.613]]}}, "values": {"formation_energy_eV_per_atom": -0.508, "energy_above_hull_meV_per_atom": 105, "cohesive_energy_eV_per_atom": 3.25, "band_gap_eV": 0.0, "states_at_fermi_level_per_eV_per_atom": 0.19, "unenhanced_sommerfeld_coefficient_mJ_per_K2_per_mol_of_atoms": 0.46, "density_g_per_cm3": 6.3, "volume_Å3_per_atom": 31.47, "magnetic_order": "none", "formation_energy_with_spin_orbit_eV_per_atom": -0.501, "band_gap_with_spin_orbit_eV": 0.0, "states_at_fermi_level_with_spin_orbit_per_eV_per_atom": 0.17, "dimensions_of_bonding": 3, "is_polar": false, "nearest_neighbours_Å": {"Cu–Te": 2.6, "Sb–Te": 2.93, "Ba–Te": 3.48}, "neighbours": {"Ba": "8 Te (2 at 3.48, 4 at 3.55 and 2 at 4.14 Å) and 3 Cu (1 at 3.71 and 2 at 4.09 Å) [1 more Te at 4.48 Å]", "Cu": "4 Te (2 at 2.60 and 2 at 2.66 Å) [CuTe₄ tetrahedron, angles 102 to 128°]", "Sb": "6 Te at 2.93 to 3.17 Å [SbTe₆ octahedron, angles 83 to 99°]", "Te1": "4 Sb at 3.08 Å and 2 Ba at 4.14 Å", "Te2": "2 Cu at 2.60 Å (128° apart), 2 Sb at 3.14 Å and 2 Ba at 3.48 Å", "Te3": "1 Cu at 2.66 Å, 3 Sb (1 at 2.93 and 2 at 3.17 Å) and 2 Ba at 3.55 Å"}, "shortest_distances_of_other_pairs_Å": {"Cu–Sb": 3.82}, "lowest_mixture_of_other_formulas": [{"formula": "BaSbTe3", "space_group": "P2_12_12_1", "share_of_atoms": 0.625, "formation_energy_eV_per_atom": -0.937, "structure_is_from": "the Materials Project"}, {"formula": "Sb8Te9", "space_group": "R-3m", "share_of_atoms": 0.236, "formation_energy_eV_per_atom": -0.115}, {"formula": "Cu", "share_of_atoms": 0.125}, {"formula": "Sb", "share_of_atoms": 0.014}], "energy_above_that_mixture_meV_per_atom": 105}, "notes_on_the_results": {"notes": ["DFT reaches this structure both by itself and after a learned potential has taken the relaxation's first steps. No distortion of lower symmetry was looked for, except any that an order of spins or orbitals brings, so the crystal may be unstable against one.", "Through its 8 Te, Ba shares faces with 2 Ba, edges with 3 Cu and 10 Sb, and corners with 2 Ba, 2 Cu and 4 Sb. Through its 4 Te, Cu shares edges with 3 Ba and 4 Sb, and corners with 2 Ba, 2 Cu (Cu–Te–Cu 128°) and 2 Sb. Through its 6 Te, Sb shares edges with 5 Ba, 2 Cu and 5 Sb, and corners with 2 Ba, 1 Cu and 3 Sb (Sb–Te–Sb 147 to 180°).", "No lower state came from starting with parallel spins.", "Its electrons could fill whole bands, but these overlap the next by at least 1.62 eV."], "on_the_method": {"known_error": "On compounds with a large volume per atom in our tests, it missed measured formation enthalpies by 0.06 eV per atom and volumes by 1.7% on average. Its competing phases and elements may have used any of our builds. Put on one zero, their energies agreed within 0.13 meV per atom in nine of ten, but about one magnetic run in fifty ended in another state."}}, "run_times": {"relaxation_and_ground_state": ["The learned potential PET-MAD, first guess at the structure, which DFT may not use (16 atoms): 10 s on 4 vCPUs (Intel Xeon).", "r²SCAN+rVV10 single point, 2 runs (16 atoms, 24 k-points, spin-polarised): 39 to 41 s each on 4 vCPUs (Intel Xeon).", "r²SCAN+rVV10 single point, 4 runs (16 atoms): from 12 s (80 k-points, light settings) to 25 s (192 k-points) on 16 vCPUs (Intel Xeon), summing to 71 s.", "r²SCAN+rVV10 relaxation, 2 runs (16 atoms): 12 s (80 k-points, 7 steps) and 24 s (40 k-points, 6 steps) on 16 vCPUs.", "r²SCAN+rVV10 single point with band energies (16 atoms, 96 k-points, bands at 118 k-points): 37 s on 16 vCPUs (Intel Xeon).", "r²SCAN+rVV10 single point with density of states (16 atoms, 48 k-points, 384-point k-mesh for the density of states): 38 s on 16 vCPUs (Intel Xeon).", "r²SCAN+rVV10+SOC single point with density of states (16 atoms, 48 k-points, 384-point k-mesh for the density of states): 86 s on 16 vCPUs (Intel Xeon).", "Together these used 77 vCPU-minutes."]}}